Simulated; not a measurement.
{"formula": "CrP2O6", "space_group": "C2/c", "property": "relaxed structure and formation energy", "method": {"name": "r²SCAN+U (U = 1 eV on Cr)", "program": "dft", "known_error": "On oxides and halides with a U in our tests, it missed measured formation enthalpies by 0.03 eV per atom and volumes by 1% on average. Its competing phases and elements may have used any of our builds. Put on one zero, their energies agreed within 0.13 meV per atom in nine of ten, but about one magnetic run in fifty ended in another state."}, "notes": ["A learned potential took the relaxation's first steps, and DFT finished it. No distortion of lower symmetry was looked for, except any that an order of spins or orbitals brings, so the crystal may be unstable against one.", "The hull is built from a list of measured and predicted phases of these elements, in the same method. Most of those were relaxed by a learned potential and then loosely by DFT, which in a few left the potential's cell as it was.", "The energies of the metals with a U, and of O₂, F₂ and Cl₂, each have a shift that is fitted to measured formation enthalpies.", "A label such as O1 counts that element's sites, in the structure's order.", "The formation energy is relative to Cr's fitted energy, black P (measured enthalpies usually start from red P or else from white P, which lies higher) and O₂'s fitted energy.", "Its gap is called direct or indirect in the zone of the magnetic cell, which is twice as large as the crystal's primitive cell and folds its bands.", "In our tests on oxides, the gap in r²SCAN with a U missed measured ones by 0.5 eV on average, and was about as often too wide as too narrow.", "r²SCAN+U can choose the wrong magnetic order, or give one to a crystal that really has none."], "caution": "Some of these results are doubtful; see the notes after them.", "structure": {"cell": {"a": 10.227, "b": 11.886, "c": 4.608, "beta": 105.19}, "sites": [["Cr", "4e", 0, 0.2149, 0.25], ["P", "8f", 0.2207, 0.4243, 0.4498], ["O", "8f", 0.1262, 0.332, 0.4735], ["O", "8f", 0.1311, 0.0954, 0.4393], ["O", "8f", 0.1818, 0.4651, 0.1086]], "relaxed_in": "r²SCAN+U (U = 1 eV on Cr)", "before_relaxation": {"source": "a calculated one from the Alexandria database", "space_group": "C2/c", "cell": {"a": 10.848, "b": 12.062, "c": 4.68, "beta": 108.32}, "sites": [["Cr", "4e", 0, 0.2167, 0.25], ["P", "8f", 0.222, 0.4244, 0.466], ["O", "8f", 0.1291, 0.3333, 0.4713], ["O", "8f", 0.1352, 0.0965, 0.4049], ["O", "8f", 0.185, 0.4667, 0.1234]]}}, "values": {"formation_energy_eV_per_atom": -2.315, "energy_above_hull_meV_per_atom": 79, "band_gap_eV": 3.62, "gap_is_direct": true, "least_direct_gap_eV": 3.62, "density_g_per_cm3": 2.58, "volume_Å3_per_atom": 15.01, "magnetic_order": "antiferromagnetic", "kind_of_order_is_decided_in_this_method": true, "net_moment_μB_per_formula_unit": 0.0, "dimensions_of_bonding": 3, "is_polar": false, "nearest_neighbours_Å": {"P–O": 1.49, "Cr–O": 1.99}, "neighbours": {"Cr": "4 O at 1.99 Å [CrO₄ square]", "P": "4 O (2 at 1.49, 1 at 1.59 and 1 at 1.60 Å)", "O1": "1 P at 1.49 Å and 1 Cr at 1.99 Å (P–O–Cr 146°)", "O2": "1 P at 1.49 Å and 1 Cr at 1.99 Å (P–O–Cr 141°)", "O3": "2 P at 1.59 and 1.60 Å (132° apart)"}, "lowest_mixture_of_other_formulas": [{"formula": "Cr2P4O13", "space_group": "P2_1/c", "share_of_atoms": 0.844, "formation_energy_eV_per_atom": -2.445, "structure_is_from": "the Materials Project"}, {"formula": "CrPO4", "space_group": "Imma", "share_of_atoms": 0.133, "formation_energy_eV_per_atom": -2.47, "structure_is_from": "the Materials Project"}, {"formula": "P", "share_of_atoms": 0.022}], "energy_above_that_mixture_meV_per_atom": 79}, "notes_on_the_results": {"notes": ["Through its 4 O, Cr shares corners with 4 P. Through its 4 O, P shares corners with 2 Cr and 2 P (P–O–P 132°).", "Another structure of this formula, one from the Materials Project in space group C2/c too but with its atoms arranged differently, lies 28 meV per atom below the crystal. That structure has a formation energy of −2.343 eV per atom and 12.8 Å³ per atom, and is listed with 36 atoms in its primitive cell. On its own mesh of k-points, that structure's gap is 2.3 eV in r²SCAN+U (a full calculation may find another magnetic order, and a gap that differs by about 1 eV).", "Occupations of the d shells' natural orbitals, out of 1 for each spin, with U = 1 eV on Cr: Cr, majority 0.99, 0.98 × 2, 0.93, 0.22 and minority 0.16, 0.06, 0.04 × 2, 0.03.", "The electrons with a U may settle in several states, and this is the lowest that a search found in this cell."]}, "run_times": {"relaxation_and_ground_state": ["The learned potential PET-OMat, first guess at the structure, which DFT may not use (18 atoms): 8 s on 4 vCPUs (AMD EPYC).", "r²SCAN+U single point, 5 runs (18 atoms, spin-polarised): from 19 s (36 k-points) to 27 s (24 k-points, light settings) on 4 vCPUs (Intel Xeon), summing to 1.8 min.", "r²SCAN+U single point, 11 runs (spin-polarised): from 5 s (36 atoms, 12 k-points, light settings) to 53 s (36 atoms, 72 k-points) on 16 vCPUs, summing to 2.6 min.", "r²SCAN+U search for the lowest filling of the orbitals (18 atoms, 12 k-points, spin-polarised, light settings): 27 s on 4 vCPUs (Intel Xeon).", "r²SCAN+U search for the lowest filling of the orbitals (36 atoms, 8 k-points, spin-polarised, light settings): 22 s on 16 vCPUs (Intel Xeon).", "r²SCAN+U relaxation, 2 runs (18 atoms, 36 k-points, spin-polarised): 9 s (2 steps) and 23 s (9 steps) on 16 vCPUs.", "r²SCAN+U single point with band energies, 2 runs (36 atoms, 72 k-points, spin-polarised): 58 s (bands at 59 k-points) and 2.9 min (bands at 107 k-points) on 16 vCPUs (Intel Xeon).", "Together these used 2.1 vCPU-hours."]}}